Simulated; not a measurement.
{"formula": "Be5Te3Se2", "space_group": "I-4m2", "property": "point defect", "of": {"defect": "interstitial Se"}, "method": {"name": "r²SCAN supercell at one k-point, searched from several starting structures in PBEsol, corrected for its size, and set against HSE06's band edges", "program": "VASP 6.6.1, with our DFT code for the band edges and the permittivity, and pydefect 0.10.1 for the correction"}, "notes": ["Charges from +2 to −2 were calculated, in a supercell of 90 atoms whose images lie 11.6 Å apart. There, at one mean-value k-point, away from Γ, VASP relaxed 16 defect structures with PBEsol, and then, with r²SCAN, the best at each charge that the defect held. A relaxation stops, often at its first step in the second functional, once it is predicted to gain under 4 meV more in the first or 8 meV in the second, and that gain is counted. One that runs out of steps may have up to 50 meV left. The size correction (after Kumagai and Oba) uses a static permittivity of 8.0 to 8.2 by axis.", "The remaining notes are on the crystal's structure and ground state.", "The gap in r²SCAN is typically 20 to 30% too narrow, by our tests.", "With spin–orbit coupling a gap in r²SCAN is usually too narrow, so it needn't be nearer the real one than the gap without."], "caution": "Some of these results are doubtful; see the notes after them.", "values": {"host_band_gap_eV": 2.66, "stable_charges": [0, -2], "transition_levels": [{"charges": "0/-2", "above_valence_band_eV": 2.52, "below_conduction_band_eV": 0.14}], "formation_energy_with_fermi_level_at_valence_band_top_eV": {"+2": 3.69, "+1": 3.76, "0": 3.52, "-1": 6.18, "-2": 8.56}, "formation_energy_with_fermi_level_in_mid_gap_eV": 3.52, "growth_for_these_energies": {"favours_the_defect": "most", "chemical_potentials_from_elements_at_0_K_eV": {"Se": -0.95}, "in_equilibrium_with": ["the phases into which the crystal would decompose, in its place", "elemental Te", "solid BeSe from the Materials Project", "solid BeTe from the Materials Project"]}, "opposite_growth": {"chemical_potentials_from_elements_at_0_K_eV": {"Se": -1.88}, "in_equilibrium_with": ["the phases into which the crystal would decompose, in its place", "elemental Be", "solid BeSe from the Materials Project"], "adds_to_formation_energy_eV": 0.93}, "capture_of_a_carrier": {"charge_before": -2, "captures": "hole", "zero_phonon_line_eV": 2.38, "relaxation_energy_eV": 0.97, "mean_phonon_energy_meV": null, "huang_rhys_factor": null, "classical_barrier_to_nonradiative_capture_eV": null, "emission_peak_if_radiative_eV": 1.4, "emission_width_at_300_K_eV": 0.55}}, "structure": {"cell": {"a": 3.871, "c": 27.197}, "sites": [["Be", "2a", 0, 0, 0], ["Be", "4e", 0, 0, 0.1968], ["Be", "4e", 0, 0, 0.4098], ["Te", "2c", 0, 0.5, 0.25], ["Te", "4f", 0, 0.5, 0.6437], ["Se", "4f", 0, 0.5, 0.0451]], "relaxed_in": "r²SCAN", "starting_structure": "a calculated one, made by putting other elements into a structure from the Materials Project or the Crystallography Open Database and relaxing it with the learned potential PET-OMat"}, "ground_state": {"method": "r²SCAN", "program": "our DFT code", "energy_above_hull_meV_per_atom": 34, "magnetic_order": "none"}, "notes_on_the_results": {"notes": ["Aligned by the mean electrostatic potential, HSE06's valence-band top lies 0.30 eV below r²SCAN's, and its conduction-band bottom 0.03 eV above r²SCAN's, whose gap is 2.33 eV with the supercell's settings. These values leave out spin–orbit coupling, which narrows the ground state's gap by 0.27 eV. Unless it is said below, a deep level stays put while those edges move, so its depth changes by that edge's shift.", "The level (0/−2) takes more than one electron at once (negative U), and there the charge −1 lies 0.14 eV higher. No positive state was found to be stable in the gap (though the crossing (+2/0) lies only 0.09 eV inside the valence band).", "At a charge of −2, it has 4 Be at 2.15 to 2.18 Å. At a charge of 0, it has 2 Be at 2.12 to 2.22 Å and 1 Se at 2.27 Å, and one Se atom has moved 1.2 Å away from it.", "At a charge of +2 it or the atoms near it can rearrange, but the best such structure that was found misses being stable by 0.18 eV where it comes nearest: it has 1 Be at 2.08 Å, and one Be atom has moved 0.9 Å away from it.", "These energies put the crystal 34 meV per atom above its competing phases of other formulas, so it is taken as level with them, which narrows the chemical potentials' range or fixes them. From its element at 0 K, whatever else that would form, it costs 0.95 eV less.", "At a charge of −2 the defect can capture a hole from the valence-band top, which frees 2.38 eV. The atoms then rearrange, by 49.9 amu^½ Å in mass-weighted distance, and give 0.97 eV to phonons, so the emission peaks at 1.40 eV. Of that relaxation, 0.04 eV is the correction for the cell's size, mostly for the ions' polarisation beyond it. The motion and its forces are only those within the cell. An atom moves by 1.5 Å or more, so that distance is too long if a like site lies nearer. By the forces that set off that motion, the phonons' mean energy is 29 meV, and so the Huang–Rhys factor is 34. That makes the band 0.40 eV wide at half its height in the cold, and 0.55 eV at 300 K. The two states' parabolas cross 0.51 eV up, which is the classical barrier to capture without light. Any error in HSE06's gap passes into these energies. This capture is at the level (−1/−2), 2.38 eV above the valence-band top and 0.28 eV below the conduction-band bottom. That isn't among the levels above, since the state at a charge of −1 misses being stable by 0.14 eV where it comes nearest. In that state, with one unpaired electron and 70% of the atoms' spin on two Se, it has 2 Be at 2.09 to 2.12 Å and 1 Se at 2.51 Å, and one Se atom has moved 1.2 Å away from it. One pair of parabolas doesn't describe so long a move, so the phonons' energy, the Huang–Rhys factor and the barrier can't be trusted. In our tests in GaN, this method's emission peaks were 0.15 to 0.9 eV too low.", "That near the conduction-band bottom, and at so high a charge, (0/−2) may not lie in the gap at all, given the error of the correction for the cell's size.", "Each charge's spin was chosen at a k-point that splits degenerate levels, and in PBEsol unless another came close there, so a higher one may be the true one. Only its likeliest places were calculated, so a lower one may have been missed. Only the nearest neighbours are listed, so longer bonds may be left out. HSE06 often makes so wide a gap too narrow, by a few tenths of an eV or, in the widest, by over 2 eV, so levels may lie further from one edge or both than is given, and one just inside the true gap may be missed. The edges' error also passes into the formation energies of charged states, and of those with a shallow or localised carrier."], "on_the_method": {"known_error": "This sort of defect wasn't checked systematically, but donors' levels deeper than 0.1 eV were 0.4 eV from measured ones on average, and anion vacancies' 0.6 eV; formation energies were 0.5 eV off for Schottky and Frenkel pairs, nearly all in halides, and a like calculation of neutral oxygen vacancies was 0.8 eV off."}}, "run_times": {"this_property": ["Our DFT code, r²SCAN single point (10 atoms, 49 k-points): 9 s on 4 vCPUs (AMD EPYC).", "Our DFT code, HSE06 single point with band energies (10 atoms, 49 k-points, bands at 3 k-points): 67 s on 16 vCPUs (AMD EPYC).", "Our DFT code, r²SCAN single point with band energies (10 atoms, 144 k-points, bands at 4 k-points): 11 s on 4 vCPUs (AMD EPYC).", "Our DFT code, r²SCAN DFPT Γ-point phonons, permittivity and Born charges with their ground state (10 atoms, 81 k-points, further k-points of its own for the field's response): 34 s on 16 vCPUs (AMD EPYC).", "pydefect, finite-size charge corrections, 24 runs: 2 to 8 s each on 4 vCPUs, summing to 74 s.", "Its runs, timed or not, include those on the perfect crystal, and any on an element, but not those behind its hull of competing phases."]}}